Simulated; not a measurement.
{"property": "capture of carriers at a defect's level", "host": "β-Si₃N₄", "formula": "Si3N4", "space_group": "P6_3/m", "defect": "C on a site of N next to Si on a site of N", "symbol": "C_N–Si_N", "level": "(-1/-2)", "lies_on": "site 2 of N's 2 kinds (3 Si at a mean 1.74 Å in the crystal) and site 2 of N's 2 kinds (3 Si at a mean 1.74 Å in the crystal)", "method": "Every value is calculated by DFT, and not measured, in our plane-wave PAW DFT code. Each is under its method's name: the screened hybrid HSE06; DD-r²SCAN, which is r²SCAN with a share of 1/ε∞ = 0.248 of unscreened exact exchange; the middle-range hybrid HISS; or plain r²SCAN, whose gap is too narrow. The cell has 168 sites, on r²SCAN's lattice, with one mean-value k-point and smooth cutoffs centred on 480 eV (HSE06 and HISS) and 510 eV (DD-r²SCAN and r²SCAN). Each charge's start came from a search of many sites, shapes and spins in r²SCAN and HSE06, on an earlier build. HSE06 relaxed those starts. To find two states that a downhill path joins, one charge's structure is then given the other charge and relaxed. Each method relaxed both states at those spins, and followed each along the line through the minima, with closed shells kept unpolarised. Lower electronic states were searched for at both minima's structures, and not at the other points. The points take a looser SCF tolerance than the default, which moved a test's energy by under 0.2 meV. Where the carrier leaves its orbital on the defect, the difference of the two curves is extended as a straight line. Levels have Kumagai and Oba's correction (Phys. Rev. B 89, 195205), and count from that method's own band edges. The ions beyond the cell are added, as a second vibration that a point charge displaces, to the relaxation energies, Huang–Rhys factors, light, barriers and cross-sections. Cross-sections follow Alkauskas, Yan and Van de Walle (Phys. Rev. B 90, 075202), on each method's anharmonic curves. All take HSE06's electron–phonon coupling with the bands within 26 meV of the edge, uncorrected for the cell's charge, and a point charge's Sommerfeld factor at HSE06's harmonic mean mass. That analysis is by our own code. There is no spin–orbit coupling, dispersion term, vibrational entropy or narrowing of the gap by vibrations.", "lab_check": {"result": "This kind missed most of the marks that were set before it was compared with measurements. Only its levels passed. The figures are HSE06's, mostly for Si, Ge and GaN, and no gate oxide or silicon nitride was checked.", "levels": "Passed in HSE06 and DD-r²SCAN, and missed in the other two. 55 of 57 were found, and missed by 0.13 eV on average (10% of the gap), and by up to 0.67. DD-r²SCAN's missed by 0.13, HISS's by 0.18 and r²SCAN's by 0.28. Differences within a host missed by 0.14 eV, which is 90% of their mean size, though those over 0.2 eV had the right sign in 93% of pairs. The only three in oxides (Ga₂O₃ and ZnO) were all about 0.4 eV too shallow (34 to 71% of their depth). HSE06's gaps of GaN and AlN are 8% too narrow, and the other hybrids' 5 to 16% too wide. Oxides' gaps may be further off.", "relaxation_energies": "Missed. 20 were too large by 0.17 eV on average (53% of the measured mean), as an offset and not a factor, and the other hybrids' were larger still. In GaN about 0.07 eV of that comes from how the measured ones are defined. Changes within a host were good to 28%, and those over 0.1 eV had the right sign in 96% of pairs. Ten phonon energies were 37% too low, largely as they leave out the ions beyond the cell.", "light": "Missed. All 16 energies were too low, by 0.45 eV on average (17%; DD-r²SCAN's missed by 12% and HISS's by 11%) and by up to 1.3 in ZnO, though changes over 0.2 eV within a host all had the right sign. Ten widths in GaN were within 11% on average, but their order was unreliable.", "cross_sections": "Missed badly. 30 of 44 got a value. The 16 that release under three times their relaxation energy were off by a median factor of 10, and by up to 10⁵. The other 14 were off by a median factor of about 6,000, and by up to 10¹⁰ or more, nearly all too low, as were all 7 at attractive centres.", "barriers": "Missed. The cross-sections' own had a value for only 11, which missed by 0.02 eV on average, or as much as their size. Of the 16 classical barriers on the curves, 8 were under 0.1 eV, and the rest were 0.12 to 2.3 eV. So a high barrier or a small cross-section here doesn't show that the real capture is slow."}, "known_error": "A random sample, of 69 levels of 25 defects, was repeated in HSE06 in a cell about twice as large, at one k-point. In gaps over 2 eV the levels moved by 0.3% of the gap on average, the relaxation energies by 1.5% of their mean and the barriers by 5% of theirs. In narrower gaps those were 1.3%, 7% and 27%, the last mostly in a few cases. Cross-sections typically moved under twofold, but at worst by over 10⁵ (in Ge). By the later, fuller set of those repeats, about one in nine distances between the minima, and one in seven Huang–Rhys factors, moved by 10% or more. Searching 26 crossings in all coordinates changed their barriers by about 20% of their mean, and lowered 5 by over 0.1 eV. In a small cell, VASP's HSE06 repeated 172 sums of the two relaxation energies to 0.3% of their mean in the wider gaps, and to 0.5% in the narrower. In one more it ended in another electronic state, and was 55% higher. A barrier that rests on an extended curve is rough. Searching 61 defects again, with three times the random moves, found a lower state at 7 of their 183 stable charges (4%).", "definitions": "Q is the mass-weighted distance along the straight line from the higher charge's minimum (x = 0) to the lower's (x = 1). A charge's relaxation energy is its energy at the other's structure above its own minimum. Its phonon energy is from the cell's curvature along Q about that minimum, and its Huang–Rhys factor counts the phonons in its relaxation. A barrier on the curves is the least classical energy at which the two states meet, with the carrier at its band's edge. Tunnelling or a crossing off the line can make a real activation energy far lower, and a repulsive centre's field adds to it. Marcus's is (released − λ)²/4λ, for the mean relaxation energy λ, where the two are within twofold. A capture is inverted if it releases more than the final charge's relaxation energy. Light's energies are vertical ones, between the level and that band's edge. They're given where they lie in the gap and both charges keep the carrier on the defect, and don't show that it glows. A width is at half height, for a Gaussian. It takes one vibration along the line for all those in the cell, and so is narrower than they would give wherever soft and stiff ones both take part. A cross-section is for direct capture by many phonons alone, into one final structure, and is the coefficient over √(3kT/m), with the density-of-states mass. It leaves out capture through excited or hydrogen-like states, other vibrations, Auger capture and light, so a real one can be far larger. The carrier is taken to be in its band, though many oxides trap holes by themselves. A host's atom between the sites, with an empty site beside it, has sometimes just swung aside by about 1 Å, with its bonds whole. A small v is a vacancy.", "notes_with_values_in_HSE06_unless_they_name_another_method": ["Some of these results are doubtful; see the notes after them."], "band_gap_eV": {"HSE06": 5.77, "DD-r²SCAN": 6.95, "HISS": 6.62, "r²SCAN": 4.99}, "level_above_valence_band_eV": {"HSE06": 2.98, "DD-r²SCAN": 3.68, "HISS": 3.69, "r²SCAN": 2.38}, "distance_between_the_minima_u½Å": {"HSE06": 3.68, "DD-r²SCAN": 3.58, "HISS": 3.56, "r²SCAN": 3.52}, "longest_move_of_an_atom_Å": {"HSE06": 0.58, "DD-r²SCAN": 0.57, "HISS": 0.57, "r²SCAN": 0.55}, "part_of_each_relaxation_energy_from_ions_beyond_the_cell_eV": 0.21, "states": [{"charge": -1, "net_spin_μB": 1, "structure_in_HSE06": "One C lies on a 3-fold site of N, with 3 Si at 1.75 to 1.76 Å. One Si lies 0.51 Å from a 3-fold site of N, with 3 Si at 2.12 to 2.13 Å. Those two atoms are 3.49 Å apart.", "relaxation_energy_eV": {"HSE06": 0.97, "DD-r²SCAN": 1.03, "HISS": 1.06, "r²SCAN": 0.88}, "phonon_energy_meV": {"HSE06": 23, "DD-r²SCAN": 24, "HISS": 25, "r²SCAN": 23}, "Huang_Rhys_factor": {"HSE06": 35.0, "DD-r²SCAN": 36.0, "HISS": 36.0, "r²SCAN": 31.0}}, {"charge": -2, "net_spin_μB": 0, "structure_in_HSE06": "One C lies on a 3-fold site of N, with 3 Si at 1.74 to 1.75 Å. One Si lies between the sites, with 3 Si at 2.13 to 2.18 Å. A 3-fold site of N is empty, 3.13 Å from the C and 1.08 Å from the Si. Those two atoms are 4.09 Å apart.", "relaxation_energy_eV": {"HSE06": 1.22, "DD-r²SCAN": 1.22, "HISS": 1.22, "r²SCAN": 1.15}, "phonon_energy_meV": {"HSE06": 28, "DD-r²SCAN": 29, "HISS": 29, "r²SCAN": 28}, "Huang_Rhys_factor": {"HSE06": 38.0, "DD-r²SCAN": 37.0, "HISS": 37.0, "r²SCAN": 36.0}}], "electron_capture": {"reaction": "C_N–Si_N(-1) + e⁻ → C_N–Si_N(-2)", "centre": "repulsive", "energy_released_eV": {"HSE06": 2.79, "DD-r²SCAN": 3.27, "HISS": 2.94, "r²SCAN": 2.61}, "Marcus's_barrier_eV": {"HSE06": 0.66, "DD-r²SCAN": 1.03, "HISS": 0.7, "r²SCAN": 0.63}, "emitted_light_eV": {"HSE06": 1.57, "DD-r²SCAN": 2.06, "HISS": 1.71, "r²SCAN": 1.46}, "its_width_at_0_K_eV": {"HSE06": 0.53, "DD-r²SCAN": 0.53, "HISS": 0.53, "r²SCAN": 0.52}, "absorbed_light_that_frees_the_carrier_eV": {"HSE06": 3.76, "DD-r²SCAN": 4.3, "HISS": 4.0, "r²SCAN": 3.49}, "doubts_on_the_cross_section": "With the coupling at C_N–Si_N(-1) instead, HSE06 gives 4.8e-24 cm².", "direct_multiphonon_cross_section_at_300_K_cm²": {"HSE06": 5.2e-23, "DD-r²SCAN": "under 1e-24", "HISS": 6.3e-24, "r²SCAN": 2e-22}, "in_HSE06": {"coupling_eV_per_u½Å": 0.012, "coupling_taken_at": "C_N–Si_N(-2)", "Sommerfeld_factor_at_300_K": 0.0019, "coefficient_at_300_K_cm³_per_s": 7.1e-16, "cross_section_cm²": {"150 K": 1.2e-24, "450 K": 6.1e-22}, "its_activation_energy_near_300_K_eV": 0.15}}, "hole_capture": {"reaction": "C_N–Si_N(-2) + h⁺ → C_N–Si_N(-1)", "centre": "attractive", "energy_released_eV": {"HSE06": 2.98, "DD-r²SCAN": 3.68, "HISS": 3.69, "r²SCAN": 2.38}, "barrier_rests_on_an_extended_curve_in": "HSE06 and HISS", "barrier_on_the_curves_eV": {"HSE06": "1.4 to over 2.5, by where the extension begins", "DD-r²SCAN": "not found, as too few points count", "HISS": "2.2 to over 2.5, by where the extension begins", "r²SCAN": "not found, as the level stops moving"}, "Marcus's_barrier_eV": {"HSE06": 0.81, "DD-r²SCAN": 1.46, "HISS": 1.42, "r²SCAN": 0.46}, "emitted_light_eV": {"HSE06": 2.0, "DD-r²SCAN": 2.65, "HISS": 2.63, "r²SCAN": 1.5}, "its_width_at_0_K_eV": {"HSE06": 0.46, "DD-r²SCAN": 0.49, "HISS": 0.5, "r²SCAN": 0.44}, "absorbed_light_that_frees_the_carrier_eV": {"HSE06": 4.2, "DD-r²SCAN": 4.89, "HISS": 4.91, "r²SCAN": 3.53}, "no_cross_section": "The curves give none."}, "agreement_between_methods": {"the_level_lies": {"in the gap's upper half": "HSE06, DD-r²SCAN and HISS", "in the gap's lower half": "r²SCAN"}, "the_electron's_capture_is": {"inverted": "HSE06, DD-r²SCAN, HISS and r²SCAN"}, "the_hole's_capture_is": {"inverted": "HSE06, DD-r²SCAN, HISS and r²SCAN"}, "range_of_λ_among_the_hybrids_as_percent_of_its_mean": 4}, "atoms_in_HSE06": {"orbital_that_takes_the_carrier": "By Löwdin's projections at x = 0.4 and one k-point, which can make like atoms differ, it has 67% on Si1 (mostly p), and 1% on the half of the atoms that is furthest from the defect.", "bonds_and_near_distances_that_change_most_Å_from_-1_to_-2": ["Si6–Si1 2.127 → 2.181", "Si7–Si1 2.129 → 2.171", "Si7–N4 1.720 → 1.751", "Si6–N1 1.715 → 1.744", "N2–Si6 1.777 → 1.805", "N3–Si7 1.742 → 1.769"], "columns": "atom | place at x = 0, in Å from the defect's middle | move to x = 1, in Å | moments at x = 0 and 1, in μB", "nearest_atoms": ["C1 | 1.59 0.12 0.71 | 0.06 0.01 0.01 | 0.04 0.00", "Si1 | -1.59 -0.12 -0.71 | -0.58 -0.04 0.00 | 0.53 0.00", "Si2 | 1.89 -1.60 0.73 | 0.00 0.00 0.00 | 0.01 0.00", "Si3 | 1.67 1.12 -0.73 | 0.01 -0.01 0.01 | 0.01 0.00", "Si4 | 1.66 1.09 2.17 | 0.02 0.00 0.00 | 0.01 0.00", "Si6 | -1.02 -1.34 0.94 | -0.05 0.07 -0.13 | 0.04 0.00", "Si7 | -1.06 -1.33 -2.38 | -0.06 0.07 0.12 | 0.05 0.00", "N1 | 0.34 -2.38 0.81 | -0.02 0.05 -0.03 | 0.01 0.00", "N2 | -2.44 -2.39 0.80 | 0.04 -0.09 0.01 | 0.03 0.00", "N3 | -1.13 -0.26 -3.76 | 0.00 0.01 0.04 | 0.01 0.00", "N4 | 0.34 -2.31 -2.25 | -0.03 0.05 0.03 | 0.01 0.00"]}, "curves_in_HSE06": {"columns": "x | Q in u½Å | the cell's energy in eV above its own minimum, of C_N–Si_N(-1) | of C_N–Si_N(-2). Brackets mark a point that the curve leaves out, as one charge's electrons are changing their state there or before it, and a dash one that wasn't obtained.", "points": ["-1.46 | -5.37 | 2.617 | (5.669)", "-1.11 | -4.10 | 1.425 | 4.205", "-0.78 | -2.86 | 0.636 | 2.983", "-0.41 | -1.53 | 0.164 | 1.928", "0.00 | 0.00 | 0.000 | 1.014", "0.20 | 0.74 | 0.033 | 0.673", "0.40 | 1.47 | 0.129 | 0.395", "0.60 | 2.21 | 0.284 | 0.184", "0.80 | 2.94 | 0.498 | 0.048", "1.00 | 3.68 | 0.765 | 0.000", "1.34 | 4.95 | (1.289) | 0.161", "1.66 | 6.10 | (1.851) | 0.615", "1.98 | 7.28 | – | 1.400", "2.33 | 8.56 | – | 2.582"]}, "host_crystal": {"primitive_cell_Å": ["0.0000 0.0000 -2.9061", "3.8027 -6.5865 0.0000", "-7.6055 0.0000 0.0000"], "supercell_matrix": [[0, 2, 1], [0, 1, -1], [-4, -1, 0]], "nearest_image_Å": 13.2, "means_over_directions_in_r²SCAN": {"optical_permittivity": 4.02, "static_permittivity": 7.75, "mean_longitudinal_optical_phonon_meV": 130}, "masses_of_one_band_and_valley_in_HSE06": {"electron": {"density_of_states": 0.71, "harmonic_mean": 0.47}, "hole": {"density_of_states": 1.0, "harmonic_mean": 0.96}}}, "notes_on_the_results": {"notes_with_values_in_HSE06_unless_they_name_another_method": ["This C_N–Si_N(-1) lies 0.63 eV above the lowest that was found at that charge, which lies on site 1 of N's 2 kinds (3 Si at a mean 1.73 Å in the crystal) and site 1 of N's 2 kinds (3 Si at a mean 1.73 Å in the crystal). The level between the two charges' lowest states, which needs a change of site, is at 3.61 eV from the valence band's edge.", "C_N–Si_N(-1) is never the lowest charge (a negative U), by at least 0.94 eV: 0 and -2 are equal at 4.55 eV from the valence band's edge, though their lowest states and its own aren't all on one kind of site.", "In the search for starts this pair at -2 lay above its separated parts at every Fermi level, so there it isn't bound, and would last only while they can't move.", "In HSE06 and HISS the range of the hole's barrier includes an extension from a point at which two orbitals seem to mix, which tends to be too high.", "In r²SCAN the level stops moving along the line before it reaches the valence band. An excited state, which an extended curve may follow, or other motions could still take it there, so this doesn't show that holes are captured slowly."]}, "run_times": ["HSE06 relaxation and search for lower electronic states in our DFT code, 4 runs (168 atoms): 22 to 26 s each on one H100.", "HSE06 in our DFT code: both charges' relaxations, the points of both curves, and the searches for lower electronic states (168 atoms): 154 s on one H100.", "HSE06 relaxation of the perfect supercell, and band edges in the primitive cell, in our DFT code (168 atoms): 27 s on one H200.", "HSE06 electron–phonon couplings with the band edges in our DFT code (168 atoms): 117 s on one H100.", "DD-r²SCAN in our DFT code: both charges' relaxations, the points of both curves, and the searches for lower electronic states (168 atoms): 149 s on one H100.", "DD-r²SCAN relaxation of the perfect supercell, and band edges in the primitive cell, in our DFT code (168 atoms): 17 s on one H200.", "HISS in our DFT code: both charges' relaxations, the points of both curves, and the searches for lower electronic states (168 atoms): 220 s on one H100.", "HISS relaxation of the perfect supercell, and band edges in the primitive cell, in our DFT code (168 atoms): 37 s on one H200.", "r²SCAN in our DFT code: both charges' relaxations, the points of both curves, and the searches for lower electronic states (168 atoms): 614 s on 32 vCPUs (AMD EPYC 9755).", "r²SCAN relaxation of the perfect supercell, and band edges in the primitive cell, in our DFT code (168 atoms): 12 s on 32 vCPUs (AMD EPYC)."]}